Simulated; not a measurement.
{"formula": "Mg3Ru2", "space_group": "P4_132", "property": "surface energy and work function", "of": {"face": "(1 1 1)", "terminations": ["3 Mg, with 3 Mg at 0.65 Å and 3 Ru at 1.20 Å beneath it as cut", "3 Mg, with 3 Ru at 0.55 Å beneath it as cut"]}, "method": {"name": "r²SCAN on a slab", "program": "dft", "known_error": "In our r²SCAN tests, work functions were 0.2 eV too low on average and up to 0.7 (37 faces of 16 crystals), and five elements' mean surface energies within 21% of measurement; compounds' are untested."}, "notes": ["The surface stress is rough: in our test on one face of a metal, it went from 0.8 to 1.9 N/m with the mesh and the thickness.", "The cut breaks 32.6 Mg–Ru (2.80 to 2.96 Å), 14.5 Mg–Mg (2.92 Å) and 3.6 Ru–Ru (2.54 Å) bonds per nm², for the two new faces together.", "The slab's two sides differ, so its energy and stress are their means, and any pair of numbers is in the order of the terminations.", "The slab is bare and stoichiometric. A learned potential (PET-OMat) chose its cut and starting positions, from which r²SCAN relaxed it, with its middle held. A reconstruction may have been missed, and no other thickness was tried."], "structure": {"cell": {"a": 6.911}, "sites": [["Mg", "12d", 0.125, 0.2059, 0.4559], ["Ru", "8c", 0.0754, 0.0754, 0.0754]], "relaxed_in": "r²SCAN", "starting_structure": "a measured one from the Crystallography Open Database", "slab": {"atoms": 60, "thickness_A": 12.0, "surface_cell": {"a": 9.77, "b": 9.77, "gamma": 60.0}}}, "values": {"mean_surface_energy_J_per_m2": 1.6, "work_function_eV": [3.93, 3.98], "mean_tensile_surface_stress_averaged_over_directions_N_per_m": 1.5, "outer_atoms_move_out_from_slab_middle_A": [{"Mg": 0.03}, {"Mg": 0.06}]}, "ground_state": {"method": "r²SCAN", "program": "dft", "energy_above_hull_meV_per_atom": 0, "magnetic_order": "none"}, "notes_on_the_results": {"notes": ["Another cut of this face gives 1.6 J/m², as the mean of its two sides."]}, "run_times": {"this_property": ["The learned potential PET-OMat, first guess at the structure, which DFT may not use (20 atoms): 8 s on 4 vCPUs (Intel Xeon).", "The learned potential PET-OMat, screening and relaxations of candidate slabs, 4 runs: from 51 s (at most 112 atoms, 1 face) to 2.5 min (at most 112 atoms, 7 faces) on 16 vCPUs, summing to 7.2 min.", "r²SCAN relaxation in a fixed cell, 2 runs (60 atoms, 24 k-points, cell with vacuum, 5 steps): 91 s to 2.5 min each on 16 vCPUs (AMD EPYC).", "r²SCAN single point, 2 runs (60 atoms, 48 k-points, cell with vacuum): 1.8 to 3.0 min each on 16 vCPUs.", "r²SCAN single point, 3 runs (20 atoms): from 2.8 min (640 k-points) to 8.0 min (612 k-points) on 4 vCPUs (Intel Xeon), summing to 16 min.", "r²SCAN relaxation in a fixed cell, 3 runs (cell with vacuum): from 54 s (60 atoms, 16 k-points, 6 steps) to 73 s (40 atoms, 36 k-points, 5 steps) on 16 vCPUs (AMD EPYC), summing to 3.1 min.", "r²SCAN single point, 3 runs (cell with vacuum): from 46 s to 64 s (both of those: 60 atoms, 36 k-points) on 16 vCPUs (AMD EPYC), summing to 2.8 min.", "Together these used 6.9 vCPU-hours.", "These runs were for 5 cuts of its faces together."]}}